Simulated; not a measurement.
{"material": "amorphous As₂₉S₇₁", "family": "infrared chalcogenide glasses", "design": {"base": "S", "second": "As", "second_percent": 29, "third": null, "third_percent": 0, "fourth": null, "fourth_percent": 0}, "nominal_atomic_percent": {"As": 29.0, "S": 71.0}, "method": "One cell of this glass, which learned potentials quenched from the melt and DFT then relaxed. One cell's values scatter about the glass's. The melts were cooled under a load, which was chosen to bring six trial glasses near their measured densities. So fast a quench leaves more disorder than a real glass has, and the composition may really crystallise or unmix. VASP then calculated the cells in r²SCAN+rVV10 at one k-point, without spin. A learned potential proposes how the ions follow a strain or a field, and directions in which it slides are pinned. That can leave one cell's modulus a fifth too high. The moduli are Voigt's averages, an upper bound. Neighbours are counted within 0.4 Å of the sum of their covalent radii but not across four-membered rings, and their means are over the atoms. The mean bond length averages each kind of bond's median. The formation energy is from the elements' crystals and molecules, with no correction. The electrons' responses are plain r²SCAN's. The spectrum is of independent electrons on a finer mesh, with the empty bands raised by HSE06's shift. Tauc's line is fitted where α is 100,000 to 400,000 per cm. The index is at 1550 nm, from that spectrum alone. The index leaves out the defects' absorption, below the Tauc gap or under 0.25 eV in r²SCAN. A nearly gapless cell's index can be a fifth from the others'.", "check_against_measurements": {"summary": "Against measurements on chalcogenide films and glasses, this method's mean error, and its root-mean-square error in a change, were: density 3% low and 4% (32 cases, and 1 with no value); Young's modulus 14% low and 20% (32 cases); index 7% high and 11% (18 cases); dielectric constant κ 4% high and 24% (8 cases, and 2 with no value); Tauc gap 22% low and 29% (27 cases). Over amorphous materials of all sorts, they were 1% high and 2% for 50 bond lengths, and 1% high and 13% for 53 coordination numbers. Between like materials the Tauc gap did no better than predicting no change. There were too few cases to judge dielectric constant κ. No formation energy or thermal conductivity was compared.", "properties": {"density": {"bar": "met", "least_change_taken_as_resolved": "10%"}, "Young's modulus": {"bar": "missed, with an error in a change of 20%, against a bar of 13% and 44% for predicting no change", "least_change_taken_as_resolved": "22%"}, "refractive index": {"bar": "missed, with an error in a change of 11%, against a bar of 3.5% and 22% for predicting no change", "least_change_taken_as_resolved": "13%"}, "mean bond length": {"bar": "missed, with an error in a change of 2.7% among films, against a bar of 2% and 22% for predicting no change", "least_change_taken_as_resolved": "4%"}, "mean coordination number": {"bar": "missed, with an error in a change of 13% (15% among films), against a bar of 10% and 69% for predicting no change", "least_change_taken_as_resolved": "17%"}}, "failed": {"Tauc gap, between like materials": "an error in a change of 29%, against a bar of 9% and 24% for predicting no change"}}, "atoms_in_the_cell": {"As": 30, "S": 73}, "density_g_per_cm3": 2.781, "youngs_modulus_gpa": 10.522, "mean_coordination": 2.291, "mean_bond_length_angstrom": 2.231, "formation_energy_ev_per_atom": -0.013, "static_dielectric_constant": 6.955, "refractive_index": 2.329, "tauc_gap_ev": 2.089, "bulk_modulus_gpa": 10.087, "shear_modulus_gpa": 3.967, "electronic_dielectric_constant": 5.437, "hse06_gap_between_levels_at_gamma_ev": 2.379, "failures": [], "structure_from_the_learned_potential": {"cubic_cell_side_angstrom": 13.9, "positions_angstrom": {"As": [[12.053, 13.045, 3.39], [6.598, 12.456, 5.776], [8.684, 9.742, 3.813], [3.005, 9.593, 2.422], [4.692, 8.227, 13.459], [10.845, 7.297, 12.727], [0.909, 9.733, 10.403], [8.454, 11.162, 8.033], [11.556, 0.459, 11.14], [12.131, 2.699, 5.506], [2.863, 4.188, 2.487], [4.296, 11.772, 11.869], [0.706, 4.58, 10.092], [6.955, 3.663, 8.935], [0.774, 4.512, 13.588], [2.041, 13.697, 7.611], [13.086, 12.283, 8.954], [7.351, 3.339, 12.079], [4.653, 1.262, 5.817], [11.181, 6.807, 8.579], [9.649, 12.942, 13.214], [6.632, 1.369, 1.568], [3.797, 0.082, 0.723], [10.389, 6.057, 5.713], [0.205, 10.939, 1.32], [10.427, 4.191, 0.567], [9.092, 7.202, 1.886], [5.928, 9.191, 6.759], [1.894, 11.233, 5.599], [7.352, 10.609, 12.298]], "S": [[0.159, 8.287, 12.03], [7.295, 8.38, 2.65], [10.662, 2.06, 7.112], [11.595, 2.87, 8.738], [1.945, 13.464, 5.349], [3.67, 7.783, 3.666], [4.465, 6.015, 0.105], [2.459, 11.447, 7.801], [8.726, 3.867, 10.355], [1.218, 5.772, 2.666], [5.14, 0.036, 2.608], [6.392, 5.521, 0.539], [12.357, 4.914, 5.889], [8.403, 11.355, 2.093], [13.346, 1.808, 8.63], [2.335, 4.107, 8.597], [7.436, 5.544, 12.683], [4.632, 11.924, 0.2], [1.402, 5.614, 7.492], [12.38, 8.983, 13.001], [0.806, 9.395, 2.867], [0.151, 2.347, 6.74], [7.458, 4.328, 3.488], [12.656, 12.415, 6.694], [4.676, 6.284, 7.249], [9.462, 11.156, 11.834], [8.848, 12.309, 6.081], [6.308, 11.955, 7.966], [5.845, 10.462, 4.847], [10.474, 8.388, 3.22], [5.586, 3.151, 10.679], [3.646, 3.339, 5.598], [11.88, 12.957, 12.921], [2.145, 4.309, 11.793], [3.752, 8.147, 11.325], [2.659, 8.731, 0.326], [12.033, 2.563, 0.412], [1.518, 13.229, 10.846], [12.896, 10.05, 9.279], [9.401, 0.786, 11.725], [7.12, 9.325, 10.372], [13.136, 3.048, 12.677], [9.188, 3.177, 3.79], [6.074, 7.007, 5.974], [9.405, 5.675, 7.754], [1.217, 12.721, 2.433], [8.453, 7.803, 10.499], [9.299, 8.451, 13.883], [2.021, 6.746, 4.278], [4.404, 6.353, 10.546], [11.769, 6.01, 0.54], [8.133, 9.091, 7.129], [0.892, 11.589, 11.885], [10.252, 8.573, 9.82], [5.201, 1.672, 13.733], [11.003, 12.964, 9.417], [4.099, 0.738, 7.936], [5.752, 6.633, 9.074], [6.046, 2.88, 3.235], [3.358, 13.841, 11.618], [0.875, 6.746, 9.163], [6.843, 1.92, 6.265], [10.384, 0.222, 2.25], [13.697, 0.279, 2.281], [1.794, 2.922, 0.946], [7.349, 1.534, 8.206], [11.47, 7.861, 6.59], [13.535, 10.842, 5.761], [12.007, 11.211, 2.058], [10.627, 4.261, 2.86], [8.716, 13.174, 2.983], [6.384, 12.375, 11.235], [2.224, 2.821, 4.207]]}}, "structure_relaxed_by_dft": {"cubic_cell_side_angstrom": 13.992, "positions_angstrom": {"As": [[12.196, 13.247, 3.295], [6.573, 12.448, 5.845], [8.722, 9.813, 3.832], [2.901, 9.652, 2.362], [4.559, 8.213, 13.5], [10.978, 7.347, 12.813], [0.873, 9.793, 10.428], [8.351, 11.107, 8.139], [11.656, 0.497, 11.122], [12.128, 2.919, 5.481], [2.99, 4.381, 2.74], [4.344, 11.834, 11.793], [0.946, 4.574, 10.27], [7.06, 3.662, 9.023], [1.046, 4.398, 13.752], [2.088, 13.877, 7.617], [13.095, 12.336, 8.94], [7.447, 3.353, 12.207], [4.735, 1.326, 5.852], [11.301, 7.138, 8.621], [9.698, 13.131, 13.235], [6.694, 1.168, 1.521], [3.854, 13.932, 0.634], [10.365, 6.218, 5.824], [0.144, 11.021, 1.279], [10.702, 4.212, 0.579], [9.145, 7.342, 1.807], [5.826, 9.173, 6.722], [1.898, 11.4, 5.574], [7.416, 10.747, 12.386]], "S": [[0.149, 8.314, 12.026], [7.347, 8.555, 2.539], [10.655, 2.317, 7.093], [11.71, 2.987, 8.733], [1.874, 13.641, 5.347], [3.575, 7.943, 3.747], [4.52, 6.004, 0.092], [2.376, 11.614, 7.801], [8.806, 3.958, 10.484], [1.226, 5.831, 2.744], [5.174, 13.838, 2.538], [6.47, 5.66, 0.594], [12.406, 5.141, 5.871], [8.498, 11.54, 2.228], [13.352, 1.823, 8.519], [2.39, 3.788, 8.696], [7.537, 5.558, 12.847], [4.56, 11.828, 0.058], [1.3, 5.264, 7.67], [12.503, 9.04, 13.031], [0.712, 9.466, 2.842], [0.075, 2.428, 6.664], [7.339, 4.234, 3.425], [12.701, 12.451, 6.671], [4.501, 6.38, 7.388], [9.512, 11.333, 11.859], [8.805, 12.272, 6.199], [6.215, 11.908, 8.028], [5.909, 10.468, 4.813], [10.516, 8.451, 3.203], [5.698, 3.149, 10.786], [3.693, 3.408, 5.821], [11.935, 13.177, 12.981], [2.365, 4.086, 11.941], [3.624, 7.972, 11.401], [2.523, 8.626, 0.355], [12.465, 2.815, 0.943], [1.514, 13.225, 10.786], [12.921, 10.1, 9.311], [9.51, 0.874, 11.717], [7.096, 9.436, 10.485], [13.474, 2.809, 13.167], [9.166, 3.236, 3.749], [5.897, 6.952, 6.036], [9.568, 5.857, 7.973], [1.201, 12.744, 2.466], [8.407, 7.891, 10.583], [9.431, 8.595, 13.906], [1.925, 6.907, 4.347], [4.65, 6.264, 10.739], [11.865, 6.147, 0.618], [8.002, 9.033, 7.223], [0.814, 11.636, 11.886], [10.237, 8.69, 10.016], [5.36, 1.378, 13.674], [11.036, 13.06, 9.431], [4.222, 0.669, 7.942], [5.756, 6.673, 9.145], [6.039, 2.692, 3.181], [3.337, 13.87, 11.593], [1.468, 6.646, 9.24], [6.95, 1.909, 6.333], [10.453, 0.328, 2.277], [13.902, 0.294, 2.179], [2.224, 3.009, 1.106], [7.406, 1.519, 8.277], [11.382, 8.108, 6.536], [13.617, 10.915, 5.748], [12.037, 11.404, 1.928], [10.512, 4.451, 2.884], [8.891, 13.321, 3.183], [6.456, 12.522, 11.328], [2.297, 2.972, 4.388]]}}, "run_times": ["melt and quench on a learned NEP in LAMMPS, and an anneal on PET-MAD-S 1.6, 6 runs (97 to 103 atoms): 1,153 to 1,318 s each on 4 vCPUs (AMD EPYC).", "r²SCAN+rVV10 relaxation in VASP, 6 runs (97 to 103 atoms): 674 to 6,137 s each on 16 vCPUs (AMD EPYC, Intel Xeon).", "r²SCAN response to a field in VASP, 3 runs (97 to 103 atoms): 1,452 to 2,047 s each on 16 vCPUs (AMD EPYC).", "r²SCAN+rVV10 force constants in VASP, 2 runs (97 to 103 atoms): 491 to 764 s each on 16 vCPUs (AMD EPYC).", "r²SCAN+rVV10 elastic constants in VASP, 5 runs (97 to 103 atoms): 737 to 6,414 s each on 16 vCPUs (AMD EPYC, Intel Xeon).", "HSE06 levels in VASP, 4 runs (97 to 103 atoms): 135 to 244 s each on 16 vCPUs (AMD EPYC).", "r²SCAN optical spectrum in VASP, 4 runs (97 to 103 atoms): 376 to 727 s each on 16 vCPUs (AMD EPYC, Intel Xeon).", "r²SCAN response to a field in VASP, with no result: 79 s on 16 vCPUs (AMD EPYC).", "r²SCAN+rVV10 force constants in VASP, with no result: 205 s on 16 vCPUs (AMD EPYC).", "r²SCAN+rVV10 elastic constants in VASP, with no result: 618 s on 16 vCPUs (AMD EPYC)."]}